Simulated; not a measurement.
{"film": "TiN", "face": "TiN(100)", "precursor": "Ti(C6H6)2", "co_reactants": ["NH3", "H2"], "abbreviations": {"C6H6": "benzene, C6H6"}, "about": "A calculated cycle of thermal atomic layer deposition (ALD), in growth on one face of the film itself, so it says nothing of nucleation on another material. Its values are calculated, and use a measurement only where they say so. The precursor and the process may never have been tried, and volatility wasn't calculated. * marks an adsorbed species, (g) a gas and (s) a solid. Formulas show which atoms are joined, and no multiple bonds.", "caveat": "In rev-vdW-DF2's tests of this slab with Cl, CO and an adatom, a finer k-mesh than the energies' moved an energy of adsorption by up to 0.03 eV (1.4%), a wider cell (where the site was the same) by 0.010 eV (0.5%), and more held layers by 0.12 eV (6.2%), where the percentages are of those energies' mean size. Its low work function can bring the program's warning of density in the vacuum, but 7.5 Å more vacuum moved the energies of NH₃, NH₂ and Br by under 0.001 eV (0.1% of their binding). Vibrations are taken on a rigid slab, so by the reduced mass the stretch of a bond to one of its N, other than H's, can be a quarter or more too low.", "series": ["Thermal ALD on TiN(100) with NH3 and then H2, in which the metal's precursor changes", "Thermal ALD on TiN(100) from Ti(C6H6)2, in which the co-reactant changes", "Thermal ALD from Ti(C6H6)2 and NH3 and then H2, in which the film or its face changes"], "conditions": "Ti(C6H6)2 at 10 Pa for 2 s, then NH3 at 100 Pa for 10 s, then H2 at 100 Pa for 10 s, each followed by 5 s in vacuum.", "method": {"slab": "The slab was cut from the crystal at rev-vdW-DF2's lattice (a = 4.230 Å), and is 6.4 Å thick, with its lowest 50% of atoms held and N and Ti outermost. In rev-vdW-DF2 it had the lowest surface energy of 6 endings with the film's own formula, of 6 low-index faces that aren't polar, each in its smallest cell.", "dft": "Plane-wave PAW DFT in our DFT code. Each adsorbed fragment and each step was calculated alone on a slab about 11 to 14 Å wide. Learned potentials proposed poses and paths, and rev-vdW-DF2 gave the structures and the adsorbates' harmonic vibrations. r²SCAN+rVV10, optB88-vdW and RPBE are single points on those. optB88-vdW is close kin to rev-vdW-DF2, so their agreement shows little. RPBE has no dispersion, and can leave a molecule unbound on those structures, which acts as a false barrier to its landing, so its kinetics means little for bulky precursors.", "network": "The steps were listed by rule: the loss of each ligand, the scissions of small fragments, chosen transfers of H and of ligands, and the ways to volatile products. A step outside that list may be faster. A metal complex or silane that any of our cycles doses is taken only in the pose in which it lands, even where a step makes it on the face. Some have a form that is lower by 0.2 to about 2 eV, so such a step can be far too slow. A larger ligand breaks down only by the one or two routes that a rough search with the learned potential PET-MAD found easiest, and takes H in one order. That choice matters: for one Ru precursor, adding other cycles' carbon fragments cut the growth 7 to 600 times, and the precursor's own deposition thousands of times. On a nitride the metal can also take one NH3, or a fragment of it, which may have fewer H as ligands leave. It keeps that while its other ligands leave in one assumed order. The metal and its N then join a nitride as at a kink, bare or with one adsorbed O, or in the further run with one halogen, and nitrides can grow in every run. No N bridges two adsorbed metal atoms, and the slab's own N can be bonded to, but leaves only by way of the solid. An amine or a hydrazine gives the metal N only by breaking on the face. For crowding, species with only N, H and the metal count as a co-reactant's, whichever reactant brought their N.", "rates": "Harmonic transition-state theory, on the adsorbates' own modes less a saddle's lowest, with those under 50 cm⁻¹ raised to that, and ideal gases with their full entropy. There's no tunnelling, and equivalent paths count once. Diffusion and a molecule's landing in its adsorbed state are assumed to have no barrier. An atom joins or leaves a solid, with no barrier, as a bare adatom. On a flat face a lone one usually lies well above the solid, so the last ligand may leave more easily at a real step or island. A metal atom can also do so with one of the face's O, as at a kink, and in a further run with one halogen. Either can give etching, which may or may not be real. Where DFT's layers of a compound film's own elements, or of Al or Zn, gather into islands, atoms also pass straight between those and the solids, which can speed etching as well as growth, though a step's values are a lone adatom's. Other atoms first have to leave theirs.", "simulation": "Our own mean-field rate equations, with 15 sites a nm² and nothing fitted to measurements, ran from the clean face for up to 100 cycles. Residues can go on building up for thousands, so even a growth that isn't marked as still changing may later fall, or stop. By-products never return, one with a metal, Si or B but no C or H leaves no faster than its vapour pressure in that functional allows (where it isn't also a reactant, and the calculated solids and 100 Pa of O2 can make it up; RPBE's is often many powers of ten above the others', and can give false etching), and the face keeps its structure. In a cycle, residues stay on top and block the face, and a solid that their chemical potentials favour is only noted. The precursor was also run by itself, on the steps that all its cycles on this face share, and once more with its metal's carbides, nitrides, oxides and phosphides free to grow and one atomic layer of the film within reach. Any carbon of its own can also become graphite, with no barrier, in a third such run, and in no other. In those three its own O, and its N except on a nitride, are crowded as its other fragments are. No other solid has a surface of its own, so the model can miss the growth of an oxide that ends a real window. The cycles ended sooner only where they repeated exactly, or were very slow to integrate. Any others are marked as still changing if their deposit varied by over 5% plus 0.005 atoms a nm² in the last 30, unless they swing. A swing's mean can depend on the time steps. The metal and each calculated compound of the film's two elements can grow, with no barrier to nucleation or to mixing, though a bare metal atom reaches a compound only through its pure solid, and one atomic layer of the earlier film can react in each cycle, or in the whole of a reactant's run by itself. Many windows rest on that depth. Bare foreign adatoms that are under 1e-20 a site name no solid, unless the face also holds islands of them, or bare carbon chains.", "crowding": "A fragment's binding weakens as in DFT's layers of it, or of one with the same two or more atoms other than H, and steeply beyond the densest, which a small cell can make too sharp for a large ligand. Any other, and NH3, is raised by the layer's spreading pressure times its van der Waals footprint, and if it's volatile by at most its binding. Any attraction in DFT's layers is left out, unless single atoms gather into islands. A gas with a calculated vapour pressure counts as volatile above 1e-4 Pa, a sharp switch that can itself start or stop the growth. Only this cycle's own layers lend their curves, so another cycle on this face may crowd the same fragment differently. A molecule that may lie on top of the layer takes almost no room, so one that evaporates slowly can pile up past a layer. A metal complex's saddle is raised as its reactants are, and any other by the mean of its two sides. There are no hydrogen bonds between unlike species, so NH3 and H2O are hindered too much. In 5678 of our rev-vdW-DF2 calculations of a fragment or a saddle in a layer of another, made after this rule was chosen, the mean rise was 0.52 eV, and 0.80 eV by this rule, whose mean error was 0.50 eV (77% of the rises' mean size). 40% of those layers were of O, CO, Cl or F, and 75% on pure metals. A full layer can jam, since a step's products need their whole size in it, which can give a false lack of growth. Growth can be very sensitive to those sizes: making one residue 7% smaller cut one cycle's a hundredfold, and giving fragments that differ only in H their own sizes, in place of one, moved some onsets by over 200 K, in several functionals alike. The model also assumes that H crowds only H, that bare metal atoms crowd only each other, that a co-reactant's own O, N, halogen, Si, B, Al or Zn species crowd only each other (but for O beside a halide or oxide precursor), and that all the rest crowd each other. In DFT's layers those groups do crowd each other. The assumption stands in for a real layer's defects and for reactions on top of it, so the groups' amounts can add up to more than a real face holds. One further run has a single group. Where a layer was calculated in two cells, and its lone fragment binds more strongly in the wider one than in the narrower, that gain is left out, as is any smaller repulsion."}, "checks_against_measurements": ["This model missed our pass mark against published processes (70% of each outcome right, and temperatures within 50 K, better than guessing their median and 75% in order). So did an earlier version, whose cases guided its changes. It ran at its own doses, on flat faces, and is fitted to no case, but wasn't built blind to any. Growth counted, self-limited or not, at any temperature that the paper tried, unless one foreign solid stayed favoured. The figures are rev-vdW-DF2's. Its new cases are too few for a pass. Of 6 processes that grew the metal, it grew it in 3, but all of those are just old cases with one more dose. In 6 that grew an oxide or a nitride, it grew no metal, but nothing else either. For 7 precursors, its temperatures of decomposition were a mean 219 K from the published ones (42% of the absolute temperature; +162 K with its sign), or 120 K (23%; +40 K) if their carbon can become graphite, against 85 K for guessing their median. Many of the published ones are only upper bounds, and one is disputed. On the old cases, which are no test of the changes, it grew the metal in 19 of the 24 that did (RPBE in 4, and rev-vdW-DF2 in 2 if every adsorbate crowds every other), and wrongly in 3 of the 11 that didn't. It was off by 78 K (16%; +58 K) in 18 lowest reported temperatures of growth, against 47 K for guessing, and by 267 K (50%; +255 K) in 8 of decomposition, or 126 K (24%; +37 K) with graphite, against 86 K. Temperatures outside 50 to 650 °C count as those ends, and without graphite 9 of the 15 precursors didn't decompose below 650 °C. Most of the processes that grew the metal burn the ligands of Ru, Rh or Ir, and none confirms the model's growth from a chloride, or of a silicide or an aluminide.", "The model also missed our pass mark on published processes for Co, Cu, Ni, Pt, W and four nitrides, with no silicide or aluminide among them. They were listed beforehand, but the model was then changed after runs on closely related cycles, and a few weren't calculated. In rev-vdW-DF2 it grew the metal in 13 of 15 that did (7 if every adsorbate crowds every other, and 4 in RPBE), though two of those were only a Cu precursor's own decomposition. The count stayed at 13 until more of nitrogen's steps were added, which made it 14, but that came after these results had been seen, so the gain is no test. It grew the metal in just 2 of 12 more that had been set aside as poorer tests. It grew a conducting nitride in 2 of 10 that did, and only from 450 °C. Of 28 that gave an oxide, another nitride or nothing, it wrongly grew the conductor in 11 (4 with that crowding), and nothing in 14. With O₂ or O₃ as the only co-reactant, all 12 processes of Co, Cu, Ni and W really gave oxides, but it gave the metal in 7. It was off by a mean 122 K (23% of the absolute temperature; +89 K with its sign) in 11 lowest reported temperatures of growth, most of all on the nitrides, against 79 K for guessing their median. In 11 temperatures of decomposition, many only bounds and none on Cu or Ni, it was off by 264 K (51%; +264 K), or 135 K (26%; +84 K) with graphite, against 66 K. Those figures count as 650 °C the 2 that didn't grow below that, and the 7 that didn't decompose (1 with graphite).", "Against the tabulated enthalpies of 26 whole reactions of 12 precursors (halides, carbonyls and RuO₄), for each molecule of precursor, the mean absolute error was 1.57 eV (47% of the mean size) in rev-vdW-DF2, 1.59 (47%) in r²SCAN+rVV10, 1.94 (57%) in optB88-vdW and 1.76 (52%) in RPBE. Every one was too far uphill in every method, so the methods' spread doesn't show this error. VASP repeated three of them in all but RPBE, and was a further 0.05 to 0.36 eV uphill (2% to 13% of the error). In rev-vdW-DF2, 93 differences between them of over 0.3 eV (5.1 on average) were 15% off, and 95% had the right sign. So rev-vdW-DF2 missed our pass mark (0.5 eV and 15%). For 3 that burn two precursors' ligands, the mean absolute error was 5.53 eV (8.9% of the mean size) in rev-vdW-DF2, 4.46 (7.1%) in r²SCAN+rVV10, 5.67 (9.1%) in optB88-vdW and 4.88 (7.8%) in RPBE. So rev-vdW-DF2 missed our pass mark (the same).", "Against 15 barriers of small molecules on Ru, Rh, Ir and NiAl, derived from measurements (three are those of functionals that match molecular beams, one of them RPBE), the mean absolute error was 0.41 eV (46% of the mean size) in rev-vdW-DF2, 0.50 (55%) in r²SCAN+rVV10, 0.35 (39%) in optB88-vdW and 0.16 (18%) in RPBE. On average rev-vdW-DF2 put the 7 from the gas 0.56 eV (77%) too low, the 5 splittings on the surface 0.29 eV (31%) too low and the 3 recombinations 0.28 eV (22%) too high. In rev-vdW-DF2, 29 differences between them of over 0.2 eV (0.87 on average) were 58% off, and 86% had the right sign. So rev-vdW-DF2 missed our pass mark (0.2 eV and 25%, with differences under 50% off and 85% right in sign). RPBE met it. Trends between faces are barely tested. No measured case had a halogen, a precursor or a large ligand, or was on Mo or a silicide.", "Against 9 binding energies of H, O and small molecules on Ru, Rh and Ir, derived from measurements, the mean absolute error was 0.33 eV (29% of the mean size) in rev-vdW-DF2, 0.49 (43%) in r²SCAN+rVV10, 0.33 (29%) in optB88-vdW and 0.29 (25%) in RPBE. In rev-vdW-DF2, all of them were too strong. RPBE's error is mostly that of NH₃ and two alkanes, which it binds too weakly or not at all. In rev-vdW-DF2, 7 differences between them of over 0.2 eV (0.61 on average) were 25% off, and 100% had the right sign. So rev-vdW-DF2 missed our pass mark (0.2 eV and 25%, with differences under 50% off and 85% right in sign). Trends between faces are barely tested. No measured case had a halogen, a precursor or a large ligand, or was on Mo or a compound."], "this_network": {"fragments": 66, "steps": {"with a saddle": 92, "with no saddle on their lowest proposed path": 1, "with an estimated top": 3}, "layers": 13}, "how_steps_are_given": "Each functional's list is the reaction energy and the barrier (electronic, in eV), and log10 of the rate constant per second at 200, 300 and 400 °C. All are for the bare face, and count from reactants that lie apart, so crowding changes them. A rate is the constant times each reactant's coverage, and a landing's is for one site at its dose's pressure. The bonds and the prefactor are rev-vdW-DF2's, and the prefactor goes with the electronic barrier at 300 °C. The lists of fastest steps rank only scissions, chosen transfers and desorption, and not additions or most other reverse steps, which may be faster.", "cycle": {"simulation": "rev-vdW-DF2's at 350 °C", "outcome": "self-limited growth", "its last cycle's balance for each Ti atom, to two figures, without traces but with side reactions, which an endless supply of gas can make huge": "Ti(C6H6)2(g) + NH3(g) → TiN(s) + 2 C6H6(g) + 1.6 H2(g)", "route": "One closed route along that cycle's net flows, for one unit of TiN. Others run beside it, so its net reaction needn't be the balance. On balance this route takes up no H2.", "net": {"reaction": "Ti(C6H6)2(g) + NH3(g) → TiN(s) + 2 C6H6(g) + 3/2 H2(g)", "electronic energy, and free energy at 200, 300 and 400 °C with each gas at 1 bar, in eV": {"rev-vdW-DF2": [-2.86, -3.92, -4.08, -4.24], "r²SCAN+rVV10": [-2.85, -3.91, -4.07, -4.23], "optB88-vdW": [-3.05, -4.11, -4.27, -4.43], "RPBE": [-2.68, -3.74, -3.9, -4.06]}, "agreement": "The functionals agree on the sign at 300 °C, where they differ by up to 0.37 eV, or 9% of its mean size."}, "doses": [{"dose": "Ti(C6H6)2", "sum": "Ti(C6H6)2(g) → Ti(cyclo[CCHCHCHCHCH])(C6H6)* + 1/2 H2(g)", "steps": [{"step": "Ti(C6H6)2(g) → Ti(C6H6)2*", "rev-vdW-DF2": [-0.93, 0.0, 3.8, 3.7, 3.7], "r²SCAN+rVV10": [-1.15, 0.0, 3.8, 3.7, 3.7], "optB88-vdW": [-1.09, 0.0, 3.8, 3.7, 3.7], "RPBE": [0.44, 0.44, -5.4, -4.4, -3.6]}, {"step": "Ti(C6H6)2* → Ti(cyclo[CCHCHCHCHCH])(C6H6)* + H*", "rev-vdW-DF2": [0.05, 1.03, 2.9, 4.6, 5.8], "r²SCAN+rVV10": [-0.14, 0.95, 3.7, 5.3, 6.4], "optB88-vdW": [-0.15, 0.99, 3.4, 5.0, 6.1], "RPBE": [0.66, 1.0, 3.2, 4.8, 6.0], "bonds_at_the_saddle": "C–H 1.52 Å", "log10_prefactor": 13.6}, {"step": "2 H* → H2*", "times": "1/2", "rev-vdW-DF2": [-0.61, 0.27, 9.3, 9.9, 10.3], "r²SCAN+rVV10": [-0.36, 0.49, 7.0, 8.0, 8.7], "optB88-vdW": [-0.51, 0.43, 7.6, 8.5, 9.1], "RPBE": [-0.54, 0.39, 8.1, 8.9, 9.4], "bonds_at_the_saddle": "H–H 1.19 Å", "log10_prefactor": 12.3}, {"step": "H2* → H2(g)", "times": "1/2", "rev-vdW-DF2": [0.12, 0.12, 13.0, 13.1, 13.1], "r²SCAN+rVV10": [0.17, 0.17, 12.6, 12.7, 12.8], "optB88-vdW": [0.13, 0.13, 13.0, 13.1, 13.1], "RPBE": [-0.07, 0.0, 13.0, 13.1, 13.1], "log10_prefactor": 14.1}]}, {"dose": "NH3", "sum": "Ti(cyclo[CCHCHCHCHCH])(C6H6)* + NH3(g) → TiN(s) + 2 C6H6(g) + H2(g)", "steps": [{"step": "Ti(cyclo[CCHCHCHCHCH])(C6H6)* → Ti(C6H6)* + cyclo[CCHCHCHCHCH]*", "rev-vdW-DF2": [1.29, 1.35, -1.4, 1.1, 2.9], "r²SCAN+rVV10": [1.3, 1.32, -1.1, 1.4, 3.1], "optB88-vdW": [1.27, 1.31, -1.0, 1.5, 3.2], "RPBE": [0.44, 0.74, 5.1, 6.5, 7.5], "bonds_at_the_saddle": "Ti–C 4.32 Å", "log10_prefactor": 13.0}, {"step": "NH3(g) → NH3*", "rev-vdW-DF2": [-0.86, 0.0, 5.3, 5.2, 5.2], "r²SCAN+rVV10": [-0.93, 0.0, 5.3, 5.2, 5.2], "optB88-vdW": [-0.89, 0.0, 5.3, 5.2, 5.2], "RPBE": [-0.37, 0.0, 5.3, 5.2, 5.2]}, {"step": "NH3* → NH2* + H*", "rev-vdW-DF2": [0.78, 1.06, 2.4, 4.1, 5.2], "r²SCAN+rVV10": [0.55, 1.03, 2.7, 4.3, 5.4], "optB88-vdW": [0.64, 1.08, 2.1, 3.8, 5.0], "RPBE": [0.67, 1.1, 1.9, 3.7, 4.9], "bonds_at_the_saddle": "N–H 1.51 Å", "log10_prefactor": 13.3}, {"step": "Ti(C6H6)* + NH2* → Ti(C6H6)(NH2)*", "rev-vdW-DF2": [-1.41, 0.1, 10.8, 10.9, 11.1], "r²SCAN+rVV10": [-1.43, 0.05, 11.4, 11.4, 11.5], "optB88-vdW": [-1.36, 0.13, 10.4, 10.7, 10.9], "RPBE": [-1.07, 0.31, 8.6, 9.1, 9.5], "bonds_at_the_saddle": "Ti–N 3.37 Å", "log10_prefactor": 11.9}, {"step": "Ti(C6H6)(NH2)* → Ti(NH2)* + C6H6*", "rev-vdW-DF2": [1.73, 1.83, -5.8, -2.3, 0.1], "r²SCAN+rVV10": [1.72, 1.8, -5.5, -2.1, 0.3], "optB88-vdW": [1.59, 1.68, -4.2, -1.0, 1.2], "RPBE": [1.61, 1.77, -5.1, -1.8, 0.6], "bonds_at_the_saddle": "Ti–C 3.14 Å", "log10_prefactor": 13.7}, {"step": "Ti(NH2)* → Ti(NH)* + H*", "rev-vdW-DF2": [0.52, 0.82, 5.5, 6.8, 7.7], "r²SCAN+rVV10": [0.59, 0.92, 4.4, 5.9, 6.9], "optB88-vdW": [0.45, 0.86, 5.1, 6.4, 7.4], "RPBE": [0.52, 0.87, 5.0, 6.4, 7.3], "bonds_at_the_saddle": "N–H 1.41 Å", "log10_prefactor": 14.0}, {"step": "Ti(NH)* → TiN* + H*", "rev-vdW-DF2": [0.61, 0.74, 5.1, 6.3, 7.1], "r²SCAN+rVV10": [0.46, 0.75, 5.0, 6.2, 7.1], "optB88-vdW": [0.5, 0.77, 4.9, 6.1, 7.0], "RPBE": [0.54, 0.77, 4.8, 6.0, 6.9], "bonds_at_the_saddle": "N–H 1.45 Å", "log10_prefactor": 12.8}, {"step": "cyclo[CCHCHCHCHCH]* + H* → C6H6*", "rev-vdW-DF2": [-1.14, 0.39, 8.0, 8.8, 9.3], "r²SCAN+rVV10": [-0.93, 0.63, 5.4, 6.7, 7.5], "optB88-vdW": [-1.07, 0.56, 6.2, 7.3, 8.1], "RPBE": [-0.77, 0.53, 6.5, 7.5, 8.3], "bonds_at_the_saddle": "C–H 1.54 Å", "log10_prefactor": 12.2}, {"step": "C6H6* → C6H6(g)", "times": "2", "rev-vdW-DF2": [0.64, 0.64, 9.1, 10.1, 10.8], "r²SCAN+rVV10": [0.78, 0.78, 7.6, 8.9, 9.7], "optB88-vdW": [0.77, 0.77, 7.7, 8.9, 9.8], "RPBE": [-0.36, 0.0, 13.0, 13.1, 13.1], "log10_prefactor": 15.7}, {"step": "TiN* → TiN(s), as at a kink, with no saddle by assumption", "reaction_energy_eV": {"rev-vdW-DF2": -4.02, "r²SCAN+rVV10": -4.18, "optB88-vdW": -3.94, "RPBE": -3.71}}, {"step": "2 H* → H2*", "values": "as above"}, {"step": "H2* → H2(g)", "values": "as above"}]}]}, "competing_reactions": {"fastest_steps_of_each_reactant_and_ligand": {"Ti(C6H6)2*": [{"step": "Ti(C6H6)2* → Ti(C6H6)2(g)", "rev-vdW-DF2": [0.93, 0.93, 7.5, 9.1, 10.2], "r²SCAN+rVV10": [1.15, 1.15, 5.2, 7.2, 8.6], "optB88-vdW": [1.09, 1.09, 5.9, 7.7, 9.0], "RPBE": [-0.44, 0.0, 13.0, 13.1, 13.1], "log10_prefactor": 17.3}, {"step": "Ti(C6H6)2* → Ti(cyclo[CCHCHCHCHCH])(C6H6)* + H*", "values": "as above"}, {"step": "Ti(C6H6)2* → Ti(C6H6)* + C6H6*", "note": "Its top isn't a converged saddle, but is held where a learned potential's was.", "rev-vdW-DF2": [0.2, -7.4, -3.7, -1.1], "r²SCAN+rVV10": [0.23, 1.98, -7.0, -3.3, -0.7], "optB88-vdW": [0.05, 1.89, -6.1, -2.6, -0.1], "RPBE": [0.34, 1.82, -5.3, -2.0, 0.4], "log10_prefactor": 14.1}], "NH3*": [{"step": "NH3* + NH* → 2 NH2*", "rev-vdW-DF2": [-0.42, 0.0, 13.0, 13.1, 13.1], "r²SCAN+rVV10": [-0.51, 0.0, 13.0, 13.1, 13.1], "optB88-vdW": [-0.43, 0.0, 13.0, 13.1, 13.1], "RPBE": [-0.42, 0.04, 12.9, 12.7, 12.5], "bonds_at_the_saddle": "N–H 1.29 Å, N–H 1.34 Å", "log10_prefactor": 13.1}, {"step": "NH3* + N* → NH2* + NH*", "rev-vdW-DF2": [-0.68, 0.15, 11.6, 11.6, 11.6], "r²SCAN+rVV10": [-0.97, 0.11, 12.0, 12.0, 11.9], "optB88-vdW": [-0.91, 0.16, 11.4, 11.5, 11.5], "RPBE": [-1.06, 0.24, 10.6, 10.8, 11.0], "bonds_at_the_saddle": "N–H 1.23 Å, N–H 1.40 Å", "log10_prefactor": 12.9}, {"step": "NH3* → NH3(g)", "rev-vdW-DF2": [0.86, 0.86, 7.0, 8.4, 9.3], "r²SCAN+rVV10": [0.93, 0.93, 6.2, 7.7, 8.8], "optB88-vdW": [0.89, 0.89, 6.7, 8.1, 9.1], "RPBE": [0.37, 0.37, 12.2, 12.7, 13.0], "log10_prefactor": 15.9}, {"step": "NH3* → NH2* + H*", "values": "as above"}], "H2*": [{"step": "H2* → H2(g)", "values": "as above"}, {"step": "H2* → 2 H*", "rev-vdW-DF2": [0.61, 0.89, 2.6, 4.2, 5.2], "r²SCAN+rVV10": [0.36, 0.85, 3.1, 4.5, 5.5], "optB88-vdW": [0.51, 0.94, 2.0, 3.7, 4.8], "RPBE": [0.54, 0.94, 2.1, 3.7, 4.8], "bonds_at_the_saddle": "H–H 1.19 Å", "log10_prefactor": 11.9}], "C6H6*": [{"step": "C6H6* → C6H6(g)", "values": "as above"}, {"step": "C6H6* → cyclo[CCHCHCHCHCH]* + H*", "rev-vdW-DF2": [1.14, 1.53, -2.5, 0.1, 1.9], "r²SCAN+rVV10": [0.93, 1.57, -2.9, -0.2, 1.7], "optB88-vdW": [1.07, 1.63, -3.5, -0.8, 1.2], "RPBE": [0.77, 1.31, -0.1, 2.1, 3.6], "bonds_at_the_saddle": "C–H 1.54 Å", "log10_prefactor": 13.6}]}, "the_precursor_alone": {"about": "One dose and purge of the precursor on the clean face at 400 °C, in rev-vdW-DF2's simulation.", "gases_given_off_less_taken_up_per_nm2": {"Ti(C6H6)2(g)": -0.64, "H2(g)": 0.31, "C6H6(g)": 0.04}, "left_on_each_nm2": {"Ti(cyclo[CCHCHCHCHCH])(C6H6)*": 0.62}, "one_of_its_routes": "Ti(C6H6)2(g) → Ti(cyclo[CCHCHCHCHCH])(C6H6)* + 1/2 H2(g)", "steps": [{"step": "Ti(C6H6)2(g) → Ti(C6H6)2*", "values": "as above"}, {"step": "Ti(C6H6)2* → Ti(cyclo[CCHCHCHCHCH])(C6H6)* + H*", "values": "as above"}, {"step": "2 H* → H2*", "times": "1/2", "values": "as above"}, {"step": "H2* → H2(g)", "times": "1/2", "values": "as above"}]}, "by_thermodynamics": {"about": "Each reactant's most favourable overall reaction by itself or with the film, whatever its rate, among the calculated solids and this network's gases, by rev-vdW-DF2's free energy at 300 °C.", "Ti(C6H6)2": {"reaction": "Ti(C6H6)2(g) → TiC(s) + 8 C(s) + 3 CH4(g)", "electronic energy, and free energy at 200, 300 and 400 °C with each gas at 1 bar, in eV": {"rev-vdW-DF2": [-5.61, -6.75, -6.97, -7.17], "r²SCAN+rVV10": [-5.92, -7.07, -7.28, -7.48], "optB88-vdW": [-5.72, -6.87, -7.08, -7.28], "RPBE": [-4.52, -5.66, -5.88, -6.07]}, "agreement": "The functionals agree on the sign at 300 °C, where they differ by up to 1.40 eV, or 21% of its mean size."}, "NH3": {"reaction": "NH3(g) → 3/2 H2(g) + 1/2 N2(g)", "electronic energy, and free energy at 200, 300 and 400 °C with each gas at 1 bar, in eV": {"rev-vdW-DF2": [0.84, -0.01, -0.12, -0.24], "r²SCAN+rVV10": [0.99, 0.14, 0.03, -0.09], "optB88-vdW": [0.77, -0.08, -0.19, -0.31], "RPBE": [0.8, -0.05, -0.16, -0.28]}, "agreement": "The functionals disagree on the sign at 300 °C, where they differ by up to 0.22 eV, or 176% of its mean size."}, "H2": "none"}, "decomposition_in_the_gas": {"method": "Single points in Gaussian bases in our DFT code, on PBE0-D3(BJ) structures, for the single steps that a search with the learned potential OrbMol-v2 found likeliest. Saddles have transition-state theory's rates, and bonds that break without one a ceiling, from rejoining at every collision. The rates are for 10 Pa of the vapour in 100 Pa of N2, and are forward ones alone, so less is lost where the products rejoin. Surfaces, chains and routes of several steps aren't counted, and can be far faster. Against 5 measured rates of silanes' and aluminium alkyls' eliminations at high pressure, the rates were off by a mean factor of 18.1 in ωB97M-V, 19.8 in PBE0-D3(BJ) and 86.0 in r²SCAN-D4. As free-energy barriers, in ωB97M-V, 8 differences between them of over 0.2 eV (0.68 on average) were 29% off, and 100% had the right sign. So ωB97M-V missed our pass mark (tenfold, with differences under 50% off and 85% right in sign). No transition metal's rate was checked, nor the slowing at low pressure. These rates aren't in the simulation.", "Ti(C6H6)2": {"fastest_at_400_°C": "Ti(C6H6)2 → Ti(C6H6) + C6H6", "doubts": ["Some of these results are doubtful; see the notes after them."], "log10 of a ceiling on the calculated channels' forward rate per second at 200, 300 and 400 °C": {"ωB97M-V": [-10.7, -5.3, -1.5], "PBE0-D3(BJ)": [-13.1, -7.3, -3.2], "r²SCAN-D4": [-14.2, -8.2, -4.0], "ωB97M(2)": [-18.5, -11.7, -7.0], "CCSD(T)": [-18.9, -12.1, -7.3]}, "notes_on_the_results": {"doubts": ["The fastest channel, Ti(C6H6)2 → Ti(C6H6) + C6H6, needs a change of spin, so its real rate may be lower by many powers of ten.", "ωB97M-V's energy of Ti(C6H6)2 → Ti(C6H6) + C6H6 is 75 kJ/mol below CCSD(T)'s 360 (both electronic), so the main value is unsure.", "The energy of Ti(C6H6)2 → Ti(C6H6) + C6H6 by ωB97M(2) lies 39 kJ/mol outside the other functionals' 286 to 318 (all electronic). Either side may be wrong."]}}, "NH3": {"fastest_at_400_°C": "NH3 → NH2 + H", "log10 of a ceiling on the calculated channels' forward rate per second at 200, 300 and 400 °C": {"ωB97M-V": [-38.2, -29.6, -23.6], "PBE0-D3(BJ)": [-36.8, -28.6, -22.7], "r²SCAN-D4": [-36.3, -28.1, -22.3], "ωB97M(2)": [-38.4, -29.8, -23.8], "CCSD(T)": [-37.9, -29.4, -23.5]}}, "H2": {"fastest_at_400_°C": "H2 → 2 H", "log10 of a ceiling on the calculated channels' forward rate per second at 200, 300 and 400 °C": {"ωB97M-V": [-39.8, -31.6, -25.8], "PBE0-D3(BJ)": [-38.0, -30.1, -24.5], "r²SCAN-D4": [-39.4, -31.3, -25.6], "ωB97M(2)": [-39.8, -31.6, -25.8], "CCSD(T)": [-40.2, -31.9, -26.1]}}}}, "simulated_growth": {"about": "Simulated every 25 °C. Growth is the metal's atoms a nm² in the last cycle, and counts from 0.15. It's unlimited, as in chemical vapour deposition, if it's over 30 or if a dose of the precursor by itself still deposits over a quarter as much after 200 to 1,900 s of it, on the shared steps, which lack any traps or routes that this cycle's add. That deposit may then still be changing, by tenfold or more. What one reactant deposits otherwise is named at about that share, and etching is a net loss of the metal. Such rates assume an endless supply of gas. Self-limited growth needn't be saturated, since the cycle may clear the residues that stop a reactant by itself. A window is where growth is self-limited, the metal's share of the deposit is within 9 at.% of the film's, the precursor doesn't go on depositing with its residues, and no foreign solid is named. One is named only if it's favoured at the end of every dose (in unlimited growth, of the precursor's), among the elements and the incomplete set of compounds, nearly all binary, that were calculated. The face also has to hold over one atom a nm² of each of its foreign elements, even if only in whole ligands, so a solid may be favoured within a window too. Of several, the one that gains most for each of its atoms is named, though another may be more stable. Wherever growth passed those tests as self-limited, up to five cycles were also run with the precursor's dose 100 times as long, and likewise with that of any co-reactant with Al or Zn. The precursor's part of a deposit is its metal, and that co-reactant's is all the rest. Unless that part was then under 4.5 atoms a nm², or under 7.5 times the usual growth, whole runs followed with the dose 10 and 100 times as long, and one that swings gives its mean. A rise from one length to the next is steep if each usual dose's length adds over 0.15 atoms a nm², and over a quarter of the usual growth. Growth doesn't count as self-limited where that part passes 45 atoms a nm² (80 for the precursor on a metal, with a co-reactant of Si or B, or with one of Al or Zn where the precursor alone deposits under 0.15) with or after a steep rise, even if it then levels off. Where the hundredfold dose gave under 45, but over 13.5 and over 22.5 times the usual growth, a dose 1,000 times as long was run too, which counts only if its own rise is steep. All those runs start from the clean face, which a longer dose can poison sooner, so a rise can be missed. The amounts are given up to 400 °C, and not for the further runs. All four functionals put every checked deposition from a halide, a carbonyl or RuO4 too far uphill, by about half of its enthalpy's mean size, so a lack of growth, or etching, may be false even where they agree.", "doubt": "On a nitride the model has only some of the states through which a real cycle may run, and the metal has to lose its halogens and organic ligands before it joins the film. That can decide the outcome, so a lack of growth may be false. Any metal from the precursor by itself grows at this compound face's rates, though it would soon cover the face, so such growth may be false. The precursor's carbon has no sink in the model's main runs, so any that stays shuts the face, and limits the growth by assumption. A lack of deposition by the precursor alone, or a window's upper end, is therefore no sign that it's stable. In the other limit, if its carbon can also become graphite with no barrier, which may be too easy, the precursor alone first goes on depositing at 475 °C in rev-vdW-DF2. Only bare C atoms and chains become graphite, so any other fragments can jam the face, and delay that by over 100 K. ", "rev-vdW-DF2": {"outcomes": {"50 to 275 °C": "no growth of TiN", "300 to 450 °C": "self-limited growth", "475 to 600 °C": "unlimited growth, with solid TiC favoured", "625 °C": "unlimited growth", "650 °C": "unlimited growth; the precursor by itself deposits more if its residues can form TiC"}, "°C": [100, 150, 200, 250, 300, 350, 400], "Ti in a cycle": [0, 0, 0, 0.012, 0.21, 0.66, 0.64], "N in a cycle": [0, 0, 0, 0.012, 0.21, 0.66, 0.64], "Ti from the precursor alone, with no sink for its carbon": [0, 0, 0, 0, 0, 0, 0.025], "Ti from the precursor alone, if its residues can form solids, and its carbon graphite, with no barrier": [0, 0, 0, 0, 0, 0, 0.025], "C left in broken ligands by its first dose": [3.9, 4.5, 4.6, 4.7, 4.6, 4.3, 3.8], "at_275_°C_where_the_cycles_give_no_growth": {"left_on_each_nm2": {"Ti(C6H6)(NH2)*": 1.9}, "most_limiting_step": "Ti(C6H6)(NH2)* → Ti(NH2)* + C6H6*, in the dose and purge of NH3. Its barrier on the bare face is 1.83 eV. Made ten times faster both ways, it raises the growth a few cycles later from 0.06 to 0.31, the most of 14 tried that pile up no residue. Over the last 20 of 200 more cycles the mean growth is 0.31 with that haste, and 0.06 without."}}, "r²SCAN+rVV10": {"outcomes": {"50 to 275 °C": "no growth of TiN", "300 to 500 °C": "self-limited growth", "525 to 600 °C": "unlimited growth, with solid TiC favoured", "625 to 650 °C": "unlimited growth, with solid TiC favoured; the precursor by itself deposits more if its residues can form TiC"}, "°C": [100, 150, 200, 250, 300, 350, 400], "Ti in a cycle": [0, 0, 0, 0.023, 0.51, 1.4, 1.2], "N in a cycle": [0, 0, 0, 0.023, 0.51, 1.4, 1.2], "Ti from the precursor alone, with no sink for its carbon": [0, 0, 0, 0, 0, 0, 0], "Ti from the precursor alone, if its residues can form solids, and its carbon graphite, with no barrier": [0, 0, 0, 0, 0, 0, 0], "C left in broken ligands by its first dose": [9.6, 9.6, 9.6, 9.6, 9.6, 9.6, 8.4], "at_275_°C_where_the_cycles_give_no_growth": {"left_on_each_nm2": {"Ti(C6H6)(NH2)*": 2.3, "NH*": 1.0}, "most_limiting_step": "Ti(C6H6)(NH2)* → Ti(NH2)* + C6H6*, in the dose and purge of NH3. Its barrier on the bare face is 1.80 eV. Made ten times faster both ways, it raises the growth a few cycles later from 0.14 to 0.8, the most of 16 tried that pile up no residue. Over the last 20 of 200 more cycles the mean growth is 0.8 with that haste, and 0.14 without."}}, "optB88-vdW": {"°C": [100, 150, 200, 250, 300, 350, 400], "Ti in a cycle": [0, 0, 0.0057, 0.27, 1.4, 1.5, 1.3], "N in a cycle": [0, 0, 0.0057, 0.27, 1.4, 1.5, 1.3], "Ti from the precursor alone, with no sink for its carbon": [0, 0, 0, 0, 0, 0, 0], "Ti from the precursor alone, if its residues can form solids, and its carbon graphite, with no barrier": [0, 0, 0, 0, 0, 0, 0], "C left in broken ligands by its first dose": [9.6, 9.6, 9.6, 9.6, 9.6, 9.1, 8.0], "at_225_°C_where_the_cycles_give_no_growth": {"left_on_each_nm2": {"Ti(C6H6)(NH2)*": 2.5, "NH*": 0.71}, "most_limiting_step": "Ti(C6H6)(NH2)* → Ti(NH2)* + C6H6*, in the dose and purge of NH3. Its barrier on the bare face is 1.68 eV. Made ten times faster both ways, it raises the growth a few cycles later from 0.046 to 0.38, the most of 14 tried that pile up no residue. Over the last 20 of 200 more cycles the mean growth is 0.38 with that haste, and 0.046 without."}}, "RPBE": {"outcomes": {"50 to 650 °C": "no growth of TiN"}, "°C": [100, 150, 200, 250, 300, 350, 400], "Ti in a cycle": [0, 0, 0, 0, 0, 0, 0], "N in a cycle": [0, 0, 0, 0, 0, 0, 0], "Ti from the precursor alone, with no sink for its carbon": [0, 0, 0, 0, 0, 0, 0], "Ti from the precursor alone, if its residues can form solids, and its carbon graphite, with no barrier": [0, 0, 0, 0, 0, 0, 0], "C left in broken ligands by its first dose": [0, 0, 0, 0, 0, 0, 0], "at_400_°C_where_the_cycles_give_no_growth": {"left_on_each_nm2": {}}}, "rev-vdW-DF2, if every adsorbate crowds every other": {"50 to 275 °C": "no growth of TiN", "300 to 450 °C": "self-limited growth", "475 to 575 °C": "unlimited growth, with solid TiC favoured", "600 to 650 °C": "unlimited growth"}}, "one_simulated_cycle": {"about": "Cycle 4 of rev-vdW-DF2's simulation at 350 °C, on each nm². Only the largest amounts are given.", "doses": [{"dose": "Ti(C6H6)2", "gases_given_off_less_taken_up": {"Ti(C6H6)2(g)": -0.67, "H2(g)": 0.34, "C6H6(g)": 0.015}, "left_after_its_purge": {"Ti(cyclo[CCHCHCHCHCH])(C6H6)*": 0.68}, "change_in_solids": {}}, {"dose": "NH3", "gases_given_off_less_taken_up": {"C6H6(g)": 1.2, "NH3(g)": -0.71, "H2(g)": 0.59, "N2(g)": 0.011, "Ti(C6H6)2(g)": 0.0064}, "left_after_its_purge": {"Ti(C6H6)(NH2)*": 0.15}, "change_in_solids": {"TiN(s)": 0.55}}, {"dose": "H2", "gases_given_off_less_taken_up": {"C6H6(g)": 0.11, "H2(g)": 0.086, "NH3(g)": 0.03}, "left_after_its_purge": {}, "change_in_solids": {"TiN(s)": 0.096}}]}, "simulated_window_up_to_400_°C": {"rev-vdW-DF2": "300 to 400 °C", "r²SCAN+rVV10": "300 to 400 °C", "optB88-vdW": "250 to 400 °C", "RPBE": "none", "agreement": "The functionals disagree on whether there is one.", "rev-vdW-DF2, if every adsorbate crowds every other": "300 to 400 °C", "what the precursor's own deposition leaves of each window if its carbon can also become graphite with no barrier": {"rev-vdW-DF2": "300 to 400 °C", "r²SCAN+rVV10": "300 to 400 °C", "optB88-vdW": "250 to 400 °C"}, "caveat": "Within rev-vdW-DF2's window, a long dose of the precursor by itself favours solid TiC. It might go on decomposing on that solid, which the model can't show, so a real window may end far lower."}}